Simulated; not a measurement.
{"formula": "Bi12O16(AsO4)", "space_group": "I23", "property": "orbital make-up of the electronic states", "method": {"name": "r²SCAN, with Löwdin's projections of the states", "program": "our DFT code", "known_error": "In our tests on 61 crystals, our DFT code and VASP agreed within 0.05 eV on a centre and 1 point on a share nine times in ten, but another choice of orbitals often changes a share by 10 to 60% of itself, and typically moves a centre by 0.1 eV, or by 0.3 for an early metal's d and 0.7 for a metal's p."}, "notes": ["Our DFT code projects the states on free atoms' orbitals, made orthogonal by Löwdin's method, and our own script averages over energy, so counts and shares are approximate.", "A shell's centre is the mean energy of the middle 80% of its filled states, over all its element's atoms, and its marks are the means around their 10% and 90% points. Its count includes its share of the bonds, so a formally empty shell has one too.", "What a shell has below the lowest energy that is counted, as in the 2s bands of N, O and F, is left out, so its count can be short.", "Energies are from the Fermi level, and states are counted down to −12 eV, or −17 for Bi 6s and As 4s. A shell may have gaps between its marks, so its centre is a mean and needn't be a level. Weight in a distant band can pull a mark far out, and the centre too.", "Densities of states are of both spins, and are converged to about 5%, except beside narrow peaks and in dips. Those at the Fermi level are averaged over about 0.1 eV, so beside a steep edge they take in its tail.", "The rest of the states lies in shells that aren't named, such as most elements' outer s, or in no orbital, as between the atoms.", "These states are calculated without spin–orbit coupling, which would split Bi 6p."], "caution": "The crystal's structure or ground state is in some doubt; see the notes after the results.", "structure": {"cell": {"a": 10.271}, "sites": [["Bi", "24f", 0.0235, 0.1762, 0.3244], ["As", "2a", 0, 0, 0], ["O", "8c", 0.1982, 0.1982, 0.1982], ["O", "8c", 0.4044, 0.4044, 0.4044], ["O", "24f", 0.0086, 0.3662, 0.7472]], "relaxed_in": "r²SCAN", "starting_structure": "a calculated one from the Materials Project"}, "values": {"filled_shells": {"Bi 6s": {"electrons_per_atom": 1.7, "centre_eV": -11.25, "lower_mark_eV": -13.1, "upper_mark_eV": -4.2}, "Bi 6p": {"electrons_per_atom": 1.4, "centre_eV": -6.26, "lower_mark_eV": -7.9, "upper_mark_eV": -3.6}, "As 4s": {"electrons_per_atom": 0.5, "centre_eV": -11.43, "lower_mark_eV": -12.3, "upper_mark_eV": -10.7}, "As 4p": {"electrons_per_atom": 1.2, "centre_eV": -7.98, "lower_mark_eV": -8.2, "upper_mark_eV": -5.9}, "O 2p": {"electrons_per_atom": 4.8, "centre_eV": -5.42, "lower_mark_eV": -7.7, "upper_mark_eV": -3.9}}, "states_at_the_fermi_level_per_eV_per_atom": 0.17, "mean_states_per_eV_per_atom_in_ranges_from_the_fermi_level": {"−1.5 to 0 eV": 0.02, "−0.3 to 0 eV": 0.1, "0 to 0.3 eV": 0.17, "0 to 1.5 eV": 0.34}, "shares_at_the_fermi_level_percent": {"Bi 6p": 67, "O 2p": 14, "Bi 6s": 4, "the rest": 16}, "states_at_the_fermi_level_per_eV_per_atom_of_its_element": {"Bi 6s": 0.02, "Bi 6p": 0.31, "As 4s": 0.002, "As 4p": 0.006, "O 2p": 0.038}}, "ground_state": {"method": "r²SCAN", "program": "our DFT code", "energy_above_hull_meV_per_atom": 20, "magnetic_order": "none"}, "notes_on_the_results": {"notes": ["Within 1.5 eV of the Fermi level the density of states, per eV and atom and averaged over about 0.1 eV, is highest (0.58) at +1.05 eV. Unaveraged, it is under 0.002, as in a gap or a very light band, from about −3.28 to −0.28 eV.", "The remaining notes are on the crystal's structure and ground state.", "The ground state's Fermi level lies about 0.3 eV above a gap of about 3.0 eV, with 1 electron between them for every 33 atoms. A functional without exact exchange, or a high symmetry, can spread out a carrier that the real crystal traps."]}, "run_times": {"this_property": ["Our DFT code, r²SCAN single point with density of states (33 atoms, 5×5×5 k-mesh, 9×9×9 k-mesh for the density of states): 70 s on 16 vCPUs (AMD EPYC)."]}}